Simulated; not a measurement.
{"formula": "Ag2NiCr2Se6", "space_group": "C2/m", "property": "a calculation that gave no result", "of": {"calculation": "the phonons' Boltzmann equation", "settings": {"functional": "r2SCAN", "temperature": 300, "grain": 100}}, "method": {"name": "the phonons' Boltzmann equation, for the crystal as relaxed in r²SCAN", "program": "dft"}, "notes": ["The remaining notes are on the crystal's structure and ground state.", "r²SCAN can give a metal moments that are too large, or that the real one lacks, and can choose the wrong order."], "caution": "The crystal's structure or ground state is in some doubt; see the notes after the results.", "structure": {"cell": {"a": 6.316, "b": 10.819, "c": 6.885, "beta": 106.41}, "sites": [["Ag", "4g", 0, 0.173, 0], ["Ni", "2c", 0, 0, 0.5], ["Cr", "4h", 0, 0.3341, 0.5], ["Se", "4i", 0.248, 0, 0.2923], ["Se", "8j", 0.2237, 0.1617, 0.7071]], "relaxed_in": "r²SCAN", "starting_structure": "a calculated one from the Alexandria database"}, "ground_state": {"method": "r²SCAN", "program": "dft", "energy_above_hull_meV_per_atom": 47, "magnetic_order": "antiferromagnetic"}, "notes_on_the_results": {"notes": ["The conductivity isn't settled, since in 10 of the 32 pairs of displaced supercells the electrons settled with other magnetic moments than the crystal's at rest. The supercells have other k-points and another smearing than the ground state, which can change a metal's moments too.", "The remaining notes are on the crystal's structure and ground state.", "The ground state's bands, in r²SCAN, touch or overlap only slightly, and that functional can close a real gap."]}, "run_times": {"this_calculation": ["Drawing of randomly displaced supercells: 2 s on 4 vCPUs (Intel Xeon).", "r²SCAN single point, 68 runs (spin-polarised): from 2.4 min (66 atoms, 16 k-points) to 47 min (110 atoms, 40 k-points) on 16 vCPUs, summing to 7.6 h.", "Together these used 121 vCPU-hours."]}}